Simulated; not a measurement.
{"formula": "Mg8Ir2Au", "space_group": "C2/m", "property": "Bader charges", "method": {"name": "r²SCAN, with Bader's analysis of the density", "program": "our DFT code", "known_error": "In our tests on over 100 crystals, our DFT code's and VASP's mean charges of an element differed by 0.01 e in the median, and by about 0.3 e at most, in perchlorates, where our DFT code's match a calculation with all the electrons."}, "notes": ["A Bader charge is not an oxidation state: in a salt it's usually smaller, and in an alloy it also counts how the atoms share the space.", "Our own script averages the atoms' charges, and gives any maximum of the density on a bond between two like atoms of a non-metal or metalloid to those atoms.", "Electrons between the atoms, as in an electride, count as an atom's unless the density has a maximum there.", "The values leave out spin–orbit coupling."], "structure": {"cell": {"a": 14.649, "b": 4.468, "c": 6.611, "beta": 113.23}, "sites": [["Mg", "4i", 0.1253, 0, 0.4397], ["Mg", "4i", 0.17, 0, 0.913], ["Mg", "4i", 0.3271, 0, 0.769], ["Mg", "4i", 0.4755, 0, 0.2651], ["Ir", "4i", 0.3065, 0, 0.3372], ["Au", "2a", 0, 0, 0]], "relaxed_in": "r²SCAN", "starting_structure": "a calculated one from the Alexandria database"}, "values": {"mean_charges_e": {"Mg": 1.5, "Ir": -4.35, "Au": -3.32}, "mean_basin_volumes_Å3": {"Mg": 6.7, "Ir": 49.2, "Au": 46.7}}, "ground_state": {"method": "r²SCAN", "program": "our DFT code", "energy_above_hull_meV_per_atom": 34, "magnetic_order": "none"}, "run_times": {"this_property": ["Our DFT code, r²SCAN single point with Bader charges (11 atoms, 480 k-points): 17 s on 16 vCPUs (AMD EPYC)."]}}